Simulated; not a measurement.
{"formula": "Sc6AlTe2", "space_group": "P-62m", "property": "Bader charges", "method": {"name": "r²SCAN, with Bader's analysis of the density", "program": "our DFT code", "known_error": "In our tests on over 100 crystals, our DFT code's and VASP's mean charges of an element differed by 0.01 e in the median, and by about 0.3 e at most, in perchlorates, where our DFT code's match a calculation with all the electrons."}, "notes": ["A Bader charge is not an oxidation state: in a salt it's usually smaller, and in an alloy it also counts how the atoms share the space.", "Our own script averages the atoms' charges, and gives any maximum of the density on a bond between two like atoms of a non-metal or metalloid to those atoms.", "Electrons between the atoms, as in an electride, count as an atom's unless the density has a maximum there.", "The values leave out spin–orbit coupling."], "caution": "The crystal's structure or ground state is in some doubt; see the notes after the results.", "values": {"mean_charges_e": {"Sc": 1.15, "Al": -3.08, "Te": -1.91}, "mean_basin_volumes_Å3": {"Sc": 15.1, "Al": 38.3, "Te": 38.5}}, "structure": {"cell": {"a": 7.681, "c": 4.033}, "sites": [["Sc", "3f", 0.3946, 0, 0], ["Sc", "3g", 0.7551, 0, 0.5], ["Al", "1a", 0, 0, 0], ["Te", "2d", "1/3", "2/3", 0.5]], "relaxed_in": "r²SCAN", "starting_structure": "a calculated one from the Alexandria database"}, "ground_state": {"method": "r²SCAN", "program": "our DFT code", "energy_above_hull_meV_per_atom": 20, "magnetic_order": "ferromagnetic", "kind_of_order_is_decided_in_this_method": false}, "notes_on_the_results": {"notes": ["The remaining notes are on the crystal's structure and ground state.", "The magnetic order is undecided, since the lowest states are too close to rank with confidence. DFT often gives a metal weak moments that the real one lacks, so this one's may not be real."]}, "run_times": {"this_property": ["Our DFT code, r²SCAN single point with Bader charges (9 atoms, 576 k-points, spin-polarised): 2.0 min on 4 vCPUs (AMD EPYC)."]}}